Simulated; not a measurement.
{"step": "Si–H + H on an anion → bare Si + H₂, in a cell of charge +1", "site": "a dangling bond on Si, backed by two C and one N", "place": "0.6 Å into the 4H-SiC from interface 1, 4H-SiC(11-20) under nitrided SiO₂", "stack": "nitrided SiO₂ on 4H-SiC(11-20)", "series": ["H that takes the H off one passivated site (at H162, a dangling bond on Si, backed by two C and one N) in a stack of nitrided SiO₂ on 4H-SiC(11-20), by that H", "the step X–H + H on an anion → bare X + H₂, in a cell of charge +1 (X is the site's own atom), at the dangling bonds in a stack of nitrided SiO₂ on 4H-SiC(11-20)"], "model": "The clean cell has 251 atoms and is 10.7 × 10.1 Å in the plane. It repeats 15 Å of 4H-SiC and 12 Å of amorphous SiO₂, with no vacuum. In the plane the 4H-SiC has r²SCAN's lattice constant (a = 3.078 Å). The film is one small, fully bonded network of about 2.3 g/cm³, which stands in for the glass. Each face has seven Si–O and one C–Si bonds to the film, with six threefold N atoms in place of C. The cell is one of 48 networks that were annealed by switching bonds under a model of springs, with four H atoms on chosen sorts of site. The learned potential PET-MAD relaxed the lowest, and r²SCAN chose among eight for a low energy, a clean gap, a small field in the channel and a usual density. The cell was aged until 47 anneals and pushes with PET-MAD proposed nothing that r²SCAN put 0.01 eV lower. r²SCAN then relaxed its atoms and its period. A real interface has many local structures, and this is only one.", "method": "Plane-wave PAW DFT in our DFT code, with waves that fade out about a cutoff of 510 eV and end at 561, the one k-point (¼, ¼, ¼) and 0.01 eV of Gaussian smearing. A model of springs sketched routes for this step, with its possible partners and the sides from which they meet. A learned potential followed those, and proposed 4 routes. The meta-GGA r²SCAN took a single point at each one's top, and relaxed the ends of each, with all atoms free in a fixed lattice. It ran a climbing-image nudged elastic band of five inner images on 3 of them, and the one with about the lowest top is given, with a preference for the named bonds and for low ends. The screened hybrid HSE06 then relaxed that route's ends and band again. The values in the double range-separated hybrid HISS are single points on HSE06's structures. A charge's periodic images are removed by this study's own solution of Komsa and Pasquarello's model for layered dielectrics. A band edge is the bulk's in the same functional, lined up by the potential in its layer. Every functional's start, top and end were solved with a search for lower electronic states. This is one step at one site of one model, and another mechanism can be lower. The energies have no vibrations, tunnelling or temperature.", "known_errors": "Against 10 measured activation energies of H₂'s reaction with dangling bonds and of the H's loss, with zero-point terms, HSE06 was 0.35 eV off on average (16% of their size). That missed our marks, but beat predicting no change between like cases. The others' mean misses were: HISS 0.36 eV (17%), r²SCAN 0.39 eV (18%). At the Si and Ge of a channel, its barriers counted from H₂ in the gas were on average 0.33 eV too low (21%), and its energies to free an H atom 0.48 eV too high (18%). Some of the measured barriers count from H₂ dissolved in the oxide, which could move that first error by 0.1 eV (6%) either way. Those are all in Si, SiGe, SiC or SiO₂, and no other material's, passivant's or step's energy was checked. In 162 cases drawn at random, a wider search from another seed found a top over 0.1 eV lower in r²SCAN for 11, by up to 1.05 eV (65% of its barrier). In 124 cases, VASP's r²SCAN barrier on the same structures differed by 0.01 eV on average (0.9%). A site alone was relaxed once from the clean stack's structure, with no search for lower forms. ", "conventions": "The reaction energy is the end's less the start's. Each is this route's own local minimum, with the reactants or the products side by side, and their lowest form can lie well under it. Atoms keep their numbers in the clean stack, but for added ones and the site's own H, which follow those, and z runs across the layers. Each near atom is given in one periodic image, so a bond may cross the cell's edge. An IAO charge is an atom's charge in our DFT code's intrinsic atomic orbitals. This thin cell's gap is wider than the bulk's, so it can hold a carrier on atoms that it would leave in a thick layer.", "bonds_in_HSE06": {"broken": ["Si157–H252", "N160–H253"], "formed": ["H252–H253"]}, "barrier_eV": {"HSE06": 2.12, "HISS": 2.32, "r²SCAN": 2.0}, "reverse_barrier_eV": {"HSE06": 0.39, "HISS": 0.49, "r²SCAN": 0.34}, "reaction_energy_eV": {"HSE06": 1.72, "HISS": 1.82, "r²SCAN": 1.66}, "eV over the neutral dangling bond alone, H₂ in the gas and a hole at the valence edge of 4H-SiC": {"start": {"HSE06": -3.27, "HISS": -3.66, "r²SCAN": -2.76}, "top": {"HSE06": -1.15, "HISS": -1.35, "r²SCAN": -0.76}, "end": {"HSE06": -1.55, "HISS": -1.84, "r²SCAN": -1.1}}, "agreement_of_the_functionals": {"spread_of_the_barrier": "0.32 eV, or 15% of HSE06's barrier", "all_give_the_reaction_energy_one_sign": true}, "paths": {"HSE06": {"distance_along_it_angstrom": [0.0, 0.25, 0.94, 1.43, 2.02, 2.55, 3.12], "uncorrected_energy_eV": [0.0, 0.05, 1.02, 2.11, 1.9, 1.77, 1.72], "lengths_angstrom": {"Si157–H252": [1.48, 1.48, 1.54, 1.76, 1.98, 2.03, 2.02], "N160–H253": [1.03, 1.03, 1.1, 1.64, 2.17, 2.56, 2.99], "H252–H253": [2.53, 2.28, 1.43, 0.91, 0.78, 0.77, 0.77]}}, "r²SCAN": {"distance_along_it_angstrom": [0.0, 0.47, 0.92, 1.42, 1.95, 2.57, 3.09], "uncorrected_energy_eV": [0.0, 0.21, 1.01, 2.0, 1.83, 1.69, 1.65], "lengths_angstrom": {"Si157–H252": [1.48, 1.49, 1.55, 1.77, 1.96, 2.04, 2.05], "N160–H253": [1.03, 1.03, 1.12, 1.66, 2.14, 2.61, 3.0], "H252–H253": [2.51, 1.98, 1.43, 0.9, 0.78, 0.77, 0.77]}}}, "hydrogen's_vibrations_in_r²SCAN": {"moving_atoms_with_all_others_held": ["H252", "H253"], "harmonic_modes_per_cm": {"start": [782, 803, 966, 1092, 2180, 3213], "top": ["489i", 687, 957, 1126, 1357, 2124], "end": [156, 287, 307, 578, 734, 4054]}, "zero_point_energy_to_add_eV": {"barrier": {"H": -0.173, "D": -0.122}, "reverse_barrier": {"H": 0.008, "D": 0.006}, "reaction_energy": {"H": -0.181, "D": -0.128}}}, "rates": {"about": "Estimates as (kT/h) exp(−barrier/kT), with any zero-point term above, and with no entropy or tunnelling. They are for atoms that already lie as at that end, so the supply of a reactant isn't in them. A barrier under 0.15 eV has none, nor has a path with no top between its ends, or an end that is held or that lies over a dip. The isotope ratio is from the harmonic partition functions of the modes above. An error of 0.1 eV is a factor of 18 at 125 °C, and of 6 at 400 °C.", "forward at 125 °C": {"log10_per_second": {"HSE06": -11.7, "HISS": -14.3, "r²SCAN": -10.2}, "spread_in_decades": 4.1, "rate_over_that_with_D_for_every_moving_H": 4.5}, "forward at 400 °C": {"log10_per_second": {"HSE06": -1.4, "HISS": -2.9, "r²SCAN": -0.5}, "spread_in_decades": 2.4, "rate_over_that_with_D_for_every_moving_H": 2.5}, "reverse at 125 °C": {"log10_per_second": {"HSE06": 7.9, "HISS": 6.6, "r²SCAN": 8.5}, "spread_in_decades": 1.9, "rate_over_that_with_D_for_every_moving_H": 1.8}, "reverse at 400 °C": {"log10_per_second": {"HSE06": 10.2, "HISS": 9.4, "r²SCAN": 10.5}, "spread_in_decades": 1.1, "rate_over_that_with_D_for_every_moving_H": 1.9}}, "electrons_in_HSE06": {"gap of 4H-SiC, eV": 3.13, "start": {"iao_charges": {"H252": -0.12, "H253": 0.33, "Si157": 1.03, "N160": -0.88}}, "top": {"iao_charges": {"H252": -0.07, "H253": 0.2, "Si157": 1.21, "N160": -0.98}, "localised orbitals over the valence edge of 4H-SiC": [{"eV": 2.65, "spin": "both", "filling": 0.0, "largest_shares": {"Si157": 0.24, "H252": 0.12, "H253": 0.12, "C158": 0.07}}]}, "end": {"iao_charges": {"H252": 0.09, "H253": 0.08, "Si157": 1.25, "N160": -1.07}, "localised orbitals over the valence edge of 4H-SiC": [{"eV": 2.89, "spin": "both", "filling": 0.0, "largest_shares": {"Si157": 0.25, "Si125": 0.06, "Si139": 0.05, "H252": 0.05}}]}}, "ends_in_HSE06": {"start": [{"atom": "H252", "bonds_angstrom": {"Si157": 1.482}}, {"atom": "H253", "bonds_angstrom": {"N160": 1.028}}, {"atom": "Si157", "bonds_angstrom": {"H252": 1.482, "N148": 1.769, "C144": 1.892, "C158": 1.894}, "bond_angles_degrees": [103.2, 106.7, 110.3, 110.3, 110.5, 115.4]}, {"atom": "N160", "bonds_angstrom": {"H253": 1.028, "Si159": 1.872, "Si147": 1.892, "Si143": 1.911}, "bond_angles_degrees": [104.3, 104.7, 108.0, 110.7, 112.5, 115.8]}], "end": [{"atom": "H252", "bonds_angstrom": {"H253": 0.769}}, {"atom": "H253", "bonds_angstrom": {"H252": 0.769}}, {"atom": "Si157", "bonds_angstrom": {"N148": 1.703, "C144": 1.813, "C158": 1.832}, "bond_angles_degrees": [109.2, 118.1, 122.1]}, {"atom": "N160", "bonds_angstrom": {"Si147": 1.765, "Si159": 1.772, "Si143": 1.783}, "bond_angles_degrees": [113.7, 113.8, 116.4]}]}, "near_atoms_in_HSE06_angstrom": {"start": {"H253": [-0.12, -1.09, -0.08], "H252": [-0.11, 1.37, 0.47], "N160": [0.44, -1.36, -0.91], "Si157": [0.46, 1.9, -0.8], "Si147": [2.15, -0.57, -0.74], "O198": [-2.15, -0.81, 0.26], "Si143": [-0.51, -0.61, -2.39], "N148": [2.04, 1.15, -1.0], "C144": [-0.52, 1.27, -2.28], "O230": [2.54, -1.02, 0.79], "O224": [-0.78, -1.57, 2.27], "Si188": [-2.18, -0.91, 1.86], "Si159": [0.4, -3.23, -0.91], "O228": [-2.17, 0.57, 2.45], "C142": [-2.25, -1.25, -2.36], "C158": [0.46, 3.8, -0.77], "C134": [3.07, -1.27, -2.23], "O246": [1.11, -3.85, 0.42], "C128": [0.41, -1.26, -3.86], "N152": [-1.22, -3.82, -1.05], "Si129": [3.02, 1.87, -2.33], "Si125": [0.38, 1.89, -3.87], "C140": [1.36, -3.77, -2.37], "O194": [1.01, 4.19, 2.1], "Si139": [1.31, 4.41, -2.37]}, "top, those over 0.1 Å from the start": {"H253": [0.0, 0.0, 0.0], "H252": [-0.08, 0.84, 0.33], "Si157": [0.51, 1.9, -0.94], "Si159": [0.38, -3.12, -0.85]}, "end, those over 0.1 Å from the start": {"H253": [-0.4, 1.08, 0.53], "H252": [-0.04, 1.66, 0.89], "Si157": [0.54, 1.99, -1.02], "Si147": [2.06, -0.63, -0.75], "Si159": [0.39, -3.13, -0.88]}}, "other_routes_in_r²SCAN": ["Its top lies 0.03 eV over the given one's.", "Its top lies 0.02 eV over the given one's."], "run_times": ["r²SCAN relaxation in our DFT code (251 atoms): 35 s on 16 vCPUs (AMD EPYC).", "r²SCAN single point with a search for lower states in our DFT code, 5 runs (250 to 252 atoms): 76 to 155 s each on 16 vCPUs (AMD EPYC, Intel Xeon).", "sketches of the reaction's routes from a model of springs: 4 s on 2 vCPUs (Intel Xeon).", "searches for saddles and their ends with a learned potential, and not DFT (252 atoms): 16 s on one shared H100.", "r²SCAN single point in our DFT code, 4 runs (252 atoms): 26 to 46 s each on 16 vCPUs (AMD EPYC).", "r²SCAN relaxation of a reaction's end in our DFT code, 9 runs (250 to 252 atoms): 35 to 371 s each on 16 vCPUs (AMD EPYC, Intel Xeon).", "r²SCAN elastic band in our DFT code, 3 runs (252 atoms): 421 to 474 s each on 16 vCPUs (AMD EPYC).", "HSE06 relaxation in our DFT code (251 atoms): 246 s on 16 vCPUs (AMD EPYC).", "HSE06 single point with a search for lower states in our DFT code, 2 runs (250 to 251 atoms): 25 to 27 s each on one H200.", "HSE06 relaxation of a reaction's end in our DFT code, 2 runs (252 atoms): 121 to 469 s each on 16 vCPUs (AMD EPYC, Intel Xeon Platinum 8259CL).", "HSE06 elastic band in our DFT code (252 atoms): 4,563 s on 16 vCPUs (AMD EPYC).", "HSE06 single point with a search for lower states in our DFT code, 3 runs (252 atoms): 950 to 1,529 s each on 16 vCPUs (AMD EPYC 9755, Intel Xeon).", "HSE06 relaxation of a reaction's end in our DFT code (250 atoms): 17 s on one H200.", "HISS single point with a search for lower states in our DFT code, 3 runs (252 atoms): 1,323 to 2,257 s each on 16 vCPUs (Intel Xeon, Intel Xeon 6975P-C).", "HISS single point with a search for lower states in our DFT code, 2 runs (250 to 251 atoms): 45 s each on one H200.", "r²SCAN displacements of hydrogen in our DFT code, 3 runs (252 atoms): 152 to 655 s each on 16 vCPUs (AMD EPYC, Intel Xeon)."]}